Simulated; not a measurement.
{"material": "amorphous SiO₂/largely crystalline HfO₂ with an oxide layer of 75% Ga and 25% Mo", "family": "dipole layers between amorphous silica and largely crystalline hafnia", "design": {"dopant": "Mo", "codopant": "Ga", "share": 75}, "added_cations_1e14_per_cm2": {"Ga": 5.44, "Mo": 1.81}, "method": "Learned potentials made this structure. NEP89 quenched the two films, and PET-MAD relaxed them, and then, with every mass set to 25 u, melted the middle of the stack at 5000 K, held it at 3200 K for 4.5 ps, cooled it to 1400 K in 9 ps and then to 100 K, and relaxed it. r²SCAN at 500 eV (PAW, Γ point, dipole correction) then relaxed it for up to 12 steps, towards 0.12 eV/Å. Atoms tagged 0 stayed where the potentials put them, and those tagged 2 moved as one body. The undoped stacks' and crystalline oxides' values were calculated beforehand in the DFT code, with the same PAW files. A threshold shift is the vacuum step of a blank, which is the same stack with a layer of HfO₂, less this stack's.", "check_against_measurements": "This method missed its check: for six elements, differences between mean shifts were 0.32 V off, where 0.25 was allowed and predicting no change gives 0.44. That supports a large change's direction, and not its size. The other quantities are unchecked. No measured shift was compared for Ga. No measured shift was compared for Mo.", "limits": "There is no silicon channel, gate metal or fixed charge, and the layer was put at the interface by hand. The potentials have no explicit long-range electrostatics. PET-MAD's energies favour large dipoles more than r²SCAN's do, so it probably exaggerates differences between layers. The slab's free faces can set its gap. The melt's height is fixed by an assumed volume for each oxide, which the added thickness mostly repeats.", "note": "This is one small glass. Its step scatters from glass to glass by 0.6 to 1.2 V, depending on the layer, so only the mean of many is a prediction. A state's shares are as the DFT code divides it among the atoms, and another division would give other shares.", "zero_of_the_shifts": "The blank only adds HfO₂ to HfO₂, which should shift nothing, yet its vacuum step lies 0.26 ± 0.05 V from that of the stack with no layer, for an unknown cause. So the zero of these shifts is unsure by about that much, and those from the blank were mostly more negative than the measured ones.", "threshold_shift_of_all_cells_V": {"mean": 0.204, "standard_error": 0.068, "cells": 126, "mean_from_the_stack_with_no_layer": 0.467}, "r2SCAN": {"vacuum_step_hafnia_less_silica_eV": -0.966, "slab_gap_eV": 3.063, "highest_filled_state_shares": {"Si": 0.0, "O": 0.95, "Hf": 0.05, "Mo": 0.0, "Ga": 0.0}, "lowest_empty_state_shares": {"Si": 0.0, "O": 0.41, "Hf": 0.03, "Mo": 0.55, "Ga": 0.01}, "threshold_shift_V": 0.005, "largest_force_left_eV_per_angstrom": 0.054, "dopants": {"Ga": {"effective_coordination_number": 3.97, "oxygen_bond_angstrom": 1.848, "share_of_its_oxygens_on_Si": 0.43, "share_of_its_oxygens_on_Hf": 0.48}, "Mo": {"effective_coordination_number": 3.79, "oxygen_bond_angstrom": 1.763, "share_of_its_oxygens_on_Si": 0.0, "share_of_its_oxygens_on_Hf": 0.5}}, "Si_O_Si_bridges": 43, "oxygens_on_one_Si": 10, "O_O_bonds": 0}, "structure_from_the_learned_potentials": {"cell_angstrom": [10.5, 10.5, 29.0], "elements": "Si O Si O O Si Si O Si O O O O Si O Si O O O O Si O Si O O Si Si Si O O O O Si O O Si O O O Si O O O Si O Si O O O O O O O Si Si O O O O O O O Si Si Si O Si O O Si O O Hf Hf Hf Hf Hf O O O Hf Hf O Hf Hf O O O O O O Hf O O O O O O Hf Hf O Hf O O O O O O Hf O O O Hf O Hf O Hf Hf O O O O O Hf O Hf O O O O O Hf Hf O Hf Hf O O O O O O O O O O Mo O O O O O O Ga O Ga Ga O O O O O Mo O Ga Ga Ga", "tags": "11110010100100000000010111100001010100101010001010110011000111111111001122212222211122112112121211111212111212122212112122121212122112212111212211111111111111111111111", "positions_angstrom": [[7.35, 4.824, 9.026], [5.05, 3.135, 12.259], [1.412, 0.662, 11.95], [9.739, 8.996, 12.63], [0.617, 8.298, 5.683], [5.634, 7.336, 8.364], [5.962, 4.323, 11.66], [6.863, 6.361, 8.813], [8.988, 8.481, 11.316], [8.092, 10.269, 7.76], [0.619, 5.64, 5.819], [4.752, 7.914, 9.594], [3.835, 1.949, 5.193], [0.667, 4.243, 6.649], [4.625, 6.351, 7.538], [8.202, 0.136, 6.165], [4.425, 3.103, 7.434], [7.179, 9.641, 5.353], [0.771, 4.534, 8.247], [8.822, 2.155, 8.394], [4.677, 1.736, 8.273], [6.41, 4.048, 10.112], [8.435, 2.931, 7.027], [2.075, 8.605, 9.594], [7.283, 4.57, 12.6], [3.322, 5.801, 11.285], [4.239, 0.865, 11.051], [1.352, 7.004, 6.279], [7.817, 1.752, 6.042], [5.42, 7.312, 5.192], [9.778, 3.491, 6.327], [9.869, 8.875, 9.961], [3.579, 0.453, 5.836], [7.88, 0.843, 12.982], [2.006, 3.444, 6.216], [3.443, 8.423, 10.405], [9.753, 10.49, 5.685], [1.272, 7.04, 7.912], [3.089, 7.366, 11.603], [5.799, 8.831, 5.758], [3.772, 9.854, 10.988], [2.869, 7.014, 5.73], [2.927, 1.515, 11.924], [7.788, 0.97, 8.808], [6.238, 1.427, 8.597], [0.658, 9.84, 6.181], [8.809, 4.83, 9.719], [2.009, 0.063, 5.626], [0.443, 6.218, 10.27], [0.725, 9.852, 7.79], [8.085, 0.823, 10.361], [7.489, 9.141, 11.396], [3.978, 0.544, 7.414], [3.627, 3.347, 6.039], [9.587, 5.596, 10.907], [1.049, 0.32, 10.396], [5.976, 8.555, 7.351], [4.214, 4.76, 5.44], [7.401, 4.099, 7.55], [10.064, 4.648, 12.129], [8.725, 6.884, 11.359], [4.008, 1.762, 9.734], [7.962, 4.534, 14.109], [1.367, 5.839, 9.021], [7.278, 0.241, 11.642], [4.896, 5.556, 11.529], [0.757, 9.536, 9.402], [8.89, 3.171, 14.453], [4.566, 9.791, 5.275], [4.319, 6.324, 5.935], [0.405, 1.743, 12.569], [2.815, 5.525, 9.746], [6.846, 4.407, 22.277], [9.434, 2.654, 23.375], [4.184, 9.656, 23.368], [8.008, 8.285, 18.186], [9.436, 9.654, 23.373], [8.287, 0.907, 23.801], [5.437, 6.155, 21.792], [2.716, 6.156, 21.988], [1.6, 4.407, 22.279], [6.002, 6.047, 19.554], [3.835, 3.654, 16.623], [7.715, 2.55, 19.422], [9.433, 6.153, 23.375], [5.478, 4.41, 23.752], [9.444, 8.165, 19.71], [5.442, 1.807, 15.881], [0.227, 7.909, 23.741], [7.89, 2.916, 17.331], [4.136, 4.788, 19.89], [1.6, 7.907, 22.272], [2.586, 2.623, 18.919], [8.286, 4.407, 23.803], [9.361, 4.001, 19.546], [0.227, 4.402, 23.749], [6.786, 4.256, 20.232], [2.579, 6.042, 17.425], [2.759, 6.28, 19.467], [0.491, 2.778, 19.496], [4.102, 0.562, 19.552], [6.849, 7.902, 22.273], [6.734, 7.974, 20.181], [2.713, 2.659, 21.991], [10.447, 6.243, 17.669], [8.388, 7.723, 16.346], [7.978, 6.282, 18.851], [0.189, 2.649, 21.793], [10.01, 6.871, 15.832], [7.968, 6.153, 21.981], [1.325, 0.924, 20.225], [5.434, 2.665, 21.792], [6.85, 0.907, 22.273], [2.713, 9.657, 21.98], [10.316, 9.989, 19.712], [5.476, 0.908, 23.74], [4.368, 2.795, 19.888], [5.364, 9.471, 19.653], [8.287, 7.9, 23.801], [3.003, 2.66, 14.41], [7.962, 2.658, 21.987], [3.037, 7.91, 23.798], [1.312, 4.706, 20.033], [4.184, 2.658, 23.378], [1.483, 7.6, 20.153], [1.598, 0.906, 22.274], [0.895, 6.898, 14.012], [3.036, 0.905, 23.799], [9.348, 9.903, 17.79], [0.186, 9.658, 21.788], [5.477, 7.907, 23.744], [0.357, 10.428, 16.618], [5.988, 3.767, 16.793], [3.036, 4.41, 23.808], [4.185, 6.157, 23.377], [9.894, 6.063, 19.576], [5.436, 9.652, 21.785], [9.38, 1.33, 19.698], [4.327, 7.584, 19.447], [5.696, 5.464, 17.702], [0.192, 6.152, 21.794], [5.728, 2.661, 18.53], [0.227, 0.902, 23.747], [7.96, 9.654, 21.991], [6.744, 0.893, 20.202], [3.734, 5.789, 14.859], [2.806, 4.971, 15.998], [5.74, 0.725, 11.556], [1.768, 9.944, 12.929], [9.829, 1.021, 15.269], [1.182, 4.592, 15.155], [0.405, 8.809, 15.481], [2.619, 0.699, 16.64], [3.325, 3.192, 12.72], [2.464, 4.793, 12.335], [9.331, 2.545, 16.28], [0.724, 8.654, 13.588], [6.734, 4.472, 15.126], [4.107, 0.048, 14.329], [9.054, 5.672, 14.5], [0.221, 2.183, 17.476], [1.336, 9.87, 18.331], [3.835, 1.328, 15.375], [6.367, 9.375, 18.006], [9.393, 1.569, 13.538], [2.556, 0.747, 18.641], [0.72, 5.208, 13.39]]}, "structure_after_r2SCAN": {"cell_angstrom": [10.5, 10.5, 29.0], "elements": "Si O Si O O Si Si O Si O O O O Si O Si O O O O Si O Si O O Si Si Si O O O O Si O O Si O O O Si O O O Si O Si O O O O O O O Si Si O O O O O O O Si Si Si O Si O O Si O O Hf Hf Hf Hf Hf O O O Hf Hf O Hf Hf O O O O O O Hf O O O O O O Hf Hf O Hf O O O O O O Hf O O O Hf O Hf O Hf Hf O O O O O Hf O Hf O O O O O Hf Hf O Hf Hf O O O O O O O O O O Mo O O O O O O Ga O Ga Ga O O O O O Mo O Ga Ga Ga", "tags": "11110010100100000000010111100001010100101010001010110011000111111111001122212222211122112112121211111212111212122212112122121212122112212111212211111111111111111111111", "positions_angstrom": [[7.328, 4.819, 9.021], [4.974, 3.147, 12.206], [1.344, 0.71, 11.918], [9.68, 9.049, 12.582], [0.617, 8.298, 5.683], [5.634, 7.336, 8.364], [5.896, 4.331, 11.611], [6.863, 6.361, 8.813], [8.94, 8.506, 11.276], [8.092, 10.269, 7.76], [0.619, 5.64, 5.819], [4.737, 7.934, 9.579], [3.835, 1.949, 5.193], [0.667, 4.243, 6.649], [4.625, 6.351, 7.538], [8.202, 0.136, 6.165], [4.425, 3.103, 7.434], [7.179, 9.641, 5.353], [0.771, 4.534, 8.247], [8.822, 2.155, 8.394], [4.677, 1.736, 8.273], [6.356, 4.043, 10.071], [8.435, 2.931, 7.027], [2.053, 8.618, 9.594], [7.215, 4.6, 12.529], [3.281, 5.836, 11.272], [4.192, 0.895, 11.045], [1.352, 7.004, 6.279], [7.817, 1.752, 6.042], [5.42, 7.312, 5.192], [9.778, 3.491, 6.327], [9.838, 8.884, 9.928], [3.579, 0.453, 5.836], [7.815, 0.862, 12.961], [2.006, 3.444, 6.216], [3.429, 8.448, 10.396], [9.753, 10.49, 5.685], [1.272, 7.04, 7.912], [3.067, 7.398, 11.594], [5.799, 8.831, 5.758], [3.736, 9.882, 10.978], [2.869, 7.014, 5.73], [2.86, 1.549, 11.876], [7.788, 0.97, 8.808], [6.238, 1.427, 8.597], [0.658, 9.84, 6.181], [8.781, 4.824, 9.718], [2.009, 0.063, 5.626], [0.42, 6.222, 10.261], [0.725, 9.852, 7.79], [8.069, 0.831, 10.361], [7.435, 9.152, 11.348], [3.978, 0.544, 7.414], [3.627, 3.347, 6.039], [9.555, 5.614, 10.89], [1.007, 0.348, 10.364], [5.976, 8.555, 7.351], [4.214, 4.76, 5.44], [7.401, 4.099, 7.55], [10.008, 4.669, 12.118], [8.698, 6.907, 11.326], [3.983, 1.781, 9.716], [7.834, 4.603, 14.059], [1.35, 5.843, 9.018], [7.228, 0.248, 11.622], [4.853, 5.578, 11.496], [0.735, 9.547, 9.398], [8.748, 3.24, 14.399], [4.566, 9.791, 5.275], [4.319, 6.324, 5.935], [0.332, 1.798, 12.519], [2.801, 5.552, 9.728], [6.575, 4.532, 22.182], [9.162, 2.779, 23.281], [3.912, 9.782, 23.274], [7.773, 8.41, 18.073], [9.164, 9.779, 23.278], [8.015, 1.033, 23.706], [5.166, 6.28, 21.698], [2.444, 6.281, 21.893], [1.328, 4.532, 22.185], [5.751, 6.164, 19.442], [3.656, 3.737, 16.562], [7.483, 2.671, 19.355], [9.161, 6.278, 23.28], [5.206, 4.535, 23.657], [9.182, 8.287, 19.631], [5.286, 1.872, 15.846], [-0.045, 8.034, 23.647], [7.698, 3.017, 17.254], [3.886, 4.915, 19.773], [1.328, 8.033, 22.177], [2.349, 2.752, 18.831], [8.014, 4.532, 23.709], [9.116, 4.117, 19.47], [-0.045, 4.528, 23.655], [6.521, 4.388, 20.141], [2.398, 6.182, 17.306], [2.495, 6.396, 19.364], [0.25, 2.902, 19.413], [3.878, 0.69, 19.455], [6.577, 8.027, 22.179], [6.478, 8.099, 20.086], [2.441, 2.784, 21.897], [10.25, 6.359, 17.619], [8.215, 7.816, 16.255], [7.736, 6.41, 18.751], [-0.083, 2.774, 21.699], [9.838, 6.967, 15.779], [7.696, 6.278, 21.887], [1.086, 1.048, 20.133], [5.162, 2.79, 21.697], [6.578, 1.032, 22.179], [2.441, 9.783, 21.885], [10.077, 10.098, 19.617], [5.204, 1.034, 23.646], [4.139, 2.922, 19.793], [5.096, 9.561, 19.545], [8.015, 8.025, 23.706], [2.897, 2.706, 14.337], [7.69, 2.784, 21.892], [2.765, 8.036, 23.704], [1.063, 4.832, 19.946], [3.912, 2.784, 23.283], [1.214, 7.707, 20.053], [1.326, 1.032, 22.179], [0.791, 6.952, 13.973], [2.765, 1.03, 23.704], [9.149, 10.001, 17.696], [-0.086, 9.783, 21.693], [5.206, 8.033, 23.65], [0.191, 10.51, 16.552], [5.798, 3.862, 16.707], [2.764, 4.535, 23.714], [3.913, 6.283, 23.283], [9.64, 6.196, 19.516], [5.164, 9.778, 21.69], [9.142, 1.44, 19.611], [4.068, 7.698, 19.341], [5.477, 5.567, 17.589], [-0.08, 6.277, 21.7], [5.512, 2.795, 18.444], [-0.045, 1.027, 23.653], [7.688, 9.779, 21.897], [6.493, 1.029, 20.118], [3.611, 5.856, 14.768], [2.669, 5.074, 15.923], [5.697, 0.744, 11.534], [1.692, 10.004, 12.912], [9.692, 1.102, 15.202], [1.063, 4.621, 15.102], [0.254, 8.883, 15.432], [2.43, 0.785, 16.56], [3.244, 3.235, 12.66], [2.399, 4.842, 12.294], [9.139, 2.606, 16.22], [0.646, 8.712, 13.566], [6.572, 4.548, 15.032], [3.998, 0.094, 14.285], [8.915, 5.746, 14.449], [0.014, 2.254, 17.418], [1.134, 9.968, 18.276], [3.694, 1.373, 15.321], [6.122, 9.479, 17.907], [9.307, 1.659, 13.477], [2.32, 0.879, 18.567], [0.64, 5.261, 13.37]]}, "run_times": ["melt and quench of 2 cells with the learned potential PET-MAD, 64 runs (167 atoms): 2,276 to 6,122 s each on 4 vCPUs (AMD EPYC, Intel Xeon).", "r²SCAN relaxation, 128 runs (167 atoms): 87 to 890 s each on 16 vCPUs (AMD EPYC, Intel Xeon).", "HSE06 single point, 4 runs (167 atoms): 673 to 1,024 s each on 16 vCPUs (AMD EPYC, Intel Xeon)."]}